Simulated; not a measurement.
{"formula": "Ca2Rh5ZnP2", "space_group": "P4/mbm", "property": "Bader charges", "method": {"name": "r²SCAN, with Bader's analysis of the density", "program": "our DFT code", "known_error": "In our tests on over 100 crystals, our DFT code's and VASP's mean charges of an element differed by 0.01 e in the median, and by about 0.3 e at most, in perchlorates, where our DFT code's match a calculation with all the electrons."}, "notes": ["Sites are numbered by element in the order of the structure's list, and are given only where an element's atoms differ by 0.05 e or more.", "A Bader charge is not an oxidation state: in a salt it's usually smaller, and in an alloy it also counts how the atoms share the space.", "Our own script averages the atoms' charges, and gives any maximum of the density on a bond between two like atoms of a non-metal or metalloid to those atoms.", "Electrons between the atoms, as in an electride, count as an atom's unless the density has a maximum there."], "values": {"mean_charges_e": {"Ca": 1.34, "Rh": -0.48, "Zn": 0.2, "P": -0.24}, "charges_of_unlike_sites_e": {"Rh1": -0.37, "Rh2": -0.51}, "mean_basin_volumes_Å3": {"Ca": 11.7, "Rh": 18.5, "Zn": 14.2, "P": 13.0}}, "structure": {"cell": {"a": 9.695, "c": 3.315}, "sites": [["Ca", "4g", 0.1728, 0.6728, 0], ["Rh", "2c", 0, 0.5, 0.5], ["Rh", "8j", 0.0699, 0.2143, 0.5], ["Zn", "2a", 0, 0, 0], ["P", "4g", 0.3727, 0.8727, 0]], "relaxed_in": "r²SCAN", "starting_structure": "a calculated one from the Alexandria database"}, "ground_state": {"method": "r²SCAN", "program": "our DFT code", "energy_above_hull_meV_per_atom": 3, "magnetic_order": "none"}, "run_times": {"this_property": ["Our DFT code, r²SCAN single point with Bader charges (20 atoms, 288 k-points): 28 s on 16 vCPUs (Intel Xeon)."]}}